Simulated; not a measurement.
{"formula": "NiVBr6", "space_group": "P-31m", "property": "magnetic ground state among collinear orders", "method": {"name": "r²SCAN+U+rVV10 (U = 2.4 eV on Ni and 1 eV on V)", "program": "dft", "known_error": "On oxides and halides with a U in our tests, it told rightly whether a magnet has a net moment or is an antiferromagnet in 158 of 184, missed measured ordered moments by 0.3 μB on average, and gave an order to 10 of 11 that really have none. Its competing phases and elements may have used any of our builds. Put on one zero, their energies agreed within 0.13 meV per atom in nine of ten, but about one magnetic run in fifty ended in another state."}, "notes": ["The moments are spins alone, and a site's is that within a sphere whose radius is about 0.4 of its atom's shortest bond.", "In our tests on five chlorides and bromides, the gap in r²SCAN with a U was up to 1.5 eV too narrow."], "caution": "Some of these results are doubtful; see the notes after them.", "structure": {"cell": {"a": 6.408, "c": 6.108}, "sites": [["Ni", "1a", 0, 0, 0], ["V", "1b", 0, 0, 0.5], ["Br", "6k", 0.3104, 0, 0.2571]], "relaxed_in": "r²SCAN+U+rVV10 (U = 2.4 eV on Ni and 1 eV on V)", "starting_structure": "a calculated one from the Open Quantum Materials Database"}, "values": {"magnetic_order": "ferromagnetic", "kind_of_order_is_decided_in_this_method": true, "net_moment_μB_per_formula_unit": 3.0, "magnetisation_T": 0.16, "site_moments_μB": {"Ni": 1.6, "V": 1.19}, "list_of_orders": [{"order": "parallel spins", "energy_meV_per_magnetic_atom": 0}, {"order": "spins opposed in none of the Ni–V pairs at 3.05 Å, none of the Ni–Ni pairs at 6.11 Å and 2/3 at 6.41 Å", "energy_meV_per_magnetic_atom": 2.1}, {"order": "spins opposed in half of the Ni–V pairs at 3.05 Å, all of the Ni–Ni pairs at 6.11 Å and 2/3 at 6.41 Å", "energy_meV_per_magnetic_atom": 9.6}, {"order": "spins opposed in all of the Ni–V pairs at 3.05 Å, none of the Ni–Ni pairs at 6.11 Å and 2/3 at 6.41 Å", "energy_meV_per_magnetic_atom": 18.7}, {"order": "Ni opposed to V (spins opposed in all of the Ni–V pairs at 3.05 Å, none of the Ni–Ni pairs at 6.11 Å and none at 6.41 Å)", "energy_meV_per_magnetic_atom": 22}]}, "ground_state": {"method": "r²SCAN+U+rVV10", "program": "dft", "energy_above_hull_meV_per_atom": 72}, "notes_on_the_results": {"notes": ["By their coarse meshes of k-points, the list's energies can be several meV off.", "This is the lowest state found from ten collinear starts. The list's distances and energies, per Ni or V atom, are from rougher runs with fewer k-points, on the structure relaxed from parallel spins. With the two compared states relaxed and with the full k-points, the best other state lies 2.0 meV per Ni or V atom higher. The list leaves out further states, from +10.2 up.", "The electrons with a U may settle in several states, and this is the lowest that a search found in this cell."]}}